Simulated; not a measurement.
{"formula": "Ni4Rh5", "space_group": "I4/mmm", "property": "relaxed structure and formation energy", "method": {"name": "r²SCAN", "program": "dft", "known_error": "On magnetic metals in our tests, it missed measured formation enthalpies by 0.08 eV per atom and volumes by 2% on average. Its competing phases and elements may have used any of our builds. Put on one zero, their energies agreed within 0.13 meV per atom in nine of ten, but about one magnetic run in fifty ended in another state."}, "notes": ["A learned potential took the relaxation's first steps, and DFT finished it. No distortion of lower symmetry was looked for, except any that an order of spins or orbitals brings, so the crystal may be unstable against one.", "The hull is built from a list of measured and predicted phases of these elements, in the same method. Most of those were relaxed by a learned potential and then loosely by DFT, which in a few left the potential's cell as it was.", "In our tests the cohesive energies of 22 transition metals missed by 0.4 eV per atom on average, and a compound carries its elements' errors in proportion.", "The states at the Fermi level are averaged over about 0.1 eV.", "A label such as Rh1 counts that element's sites, in the structure's order.", "The formation energy is relative to ferromagnetic fcc Ni and fcc Rh.", "Our list of phases has no other structure of this formula, so none was compared.", "The calculation leaves out spin–orbit coupling, which is strong on Rh, and can change or remove the moments, and with them the order and any gap.", "r²SCAN can give a metal moments that are too large, or that the real one lacks, and can choose the wrong order."], "values": {"formation_energy_eV_per_atom": 0.038, "energy_above_hull_meV_per_atom": 39, "cohesive_energy_eV_per_atom": 5.05, "band_gap_eV": 0.0, "states_at_fermi_level_per_eV_per_atom": 0.96, "unenhanced_sommerfeld_coefficient_mJ_per_K2_per_mol_of_atoms": 2.27, "density_g_per_cm3": 10.96, "volume_Å3_per_atom": 12.62, "magnetic_order": "ferromagnetic", "kind_of_order_is_decided_in_this_method": true, "net_moment_μB_per_formula_unit": 7.64, "dimensions_of_bonding": 3, "is_polar": false, "nearest_neighbours_Å": {"Ni–Ni": 2.53, "Rh–Rh": 2.57}, "neighbours": {"Ni": "5 Ni (1 at 2.53 and 4 at 2.57 Å) and 7 Rh (2 at 2.59, 4 at 2.64 and 1 at 2.65 Å) [cuboctahedron]", "Rh1": "8 Rh at 2.64 Å and 4 Ni at 2.65 Å [cuboctahedron]", "Rh2": "6 Rh (2 at 2.57, 2 at 2.64 and 2 at 2.65 Å) and 6 Ni (2 at 2.59 and 4 at 2.64 Å) [cuboctahedron]"}, "lowest_mixture_of_other_formulas": [{"formula": "Ni4Rh", "space_group": "I4/m", "share_of_atoms": 0.556, "formation_energy_eV_per_atom": -0.002, "structure_is_from": "Alexandria"}, {"formula": "Rh", "share_of_atoms": 0.444}], "energy_above_that_mixture_meV_per_atom": 39}, "structure": {"cell": {"a": 7.831, "c": 3.703}, "sites": [["Ni", "8i", 0.3387, 0, 0], ["Rh", "2a", 0, 0, 0], ["Rh", "8h", 0.3306, 0.3306, 0]], "relaxed_in": "r²SCAN", "before_relaxation": {"source": "a calculated one from the Alexandria database", "space_group": "I4/mmm", "cell": {"a": 7.894, "c": 3.754}, "sites": [["Ni", "8i", 0.3385, 0, 0], ["Rh", "2a", 0, 0, 0], ["Rh", "8h", 0.3314, 0.3314, 0]]}}, "run_times": {"relaxation_and_ground_state": ["The learned potential PET-OMat, first guess at the structure, which DFT may not use (9 atoms): 13 s on 4 vCPUs (AMD EPYC).", "r²SCAN single point, 8 runs (9 atoms): from 12 s (81 k-points, spin-polarised) to 69 s (375 k-points, spin-polarised, light settings) on 4 vCPUs (Intel Xeon), summing to 3.9 min.", "r²SCAN single point, 8 runs (spin-polarised): from 10 s (18 atoms, 192 k-points, light settings) to 44 s (36 atoms, 96 k-points, light settings) on 16 vCPUs (Intel Xeon), summing to 2.8 min.", "r²SCAN relaxation, 2 runs (spin-polarised): 15 s (9 atoms, 320 k-points, 6 steps) and 18 s (18 atoms, 180 k-points, 5 steps) on 16 vCPUs.", "r²SCAN single point with band energies (9 atoms, 1,029 k-points, bands at 229 k-points, spin-polarised): 60 s on 16 vCPUs (Intel Xeon).", "Together these used 86 vCPU-minutes."]}}